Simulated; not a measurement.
{"formula": "LiPtTeO6", "space_group": "P-31c", "property": "magnetic ground state among collinear orders", "method": {"name": "r²SCAN", "program": "dft", "known_error": "On oxides and halides that come out as metals without a U in our tests, it told rightly whether a magnet has a net moment or is an antiferromagnet in 25 of 44, and gave moments to 32 of 38 that have no magnetic order. Its competing phases and elements may have used any of our builds. Put on one zero, their energies agreed within 0.13 meV per atom in nine of ten, but about one magnetic run in fifty ended in another state."}, "notes": ["The moments are spins alone, and a site's is that within a sphere whose radius is about 0.4 of its atom's shortest bond.", "The values with spin–orbit coupling rest on a further run, with no atom moved and the spins started along c. All the others leave it out.", "Without a U, r²SCAN can turn an insulating oxide or halide with moments into a metal.", "r²SCAN can give a metal moments that are too large, or that the real one lacks, and can choose the wrong order."], "caution": "Some of these results are doubtful; see the notes after them.", "values": {"magnetic_order": "ferromagnetic", "kind_of_order_is_decided_in_this_method": true, "net_moment_μB_per_formula_unit": 1.0, "magnetisation_T": 0.11, "site_moments_μB": {"Pt": 0.24, "O": 0.11}, "spin_polarisation_at_fermi_level_percent": -95, "whole_band_gap_of_the_insulating_spin_eV": 2.93, "with_spin_orbit": {"sizes_of_spin_moments_μB": {"Pt": 0.19}, "net_spin_moment_μB_per_formula_unit": 0.76}, "without_it_on_the_same_k_points": {"sizes_of_spin_moments_μB": {"Pt": 0.24}, "net_spin_moment_μB_per_formula_unit": 1.0}, "list_of_orders": [{"order": "parallel spins", "energy_meV_per_magnetic_atom": 0}, {"order": "spins opposed in half of the Pt–Pt pairs at 5.42 Å", "energy_meV_per_magnetic_atom": 10.4}, {"order": "spins opposed in all of the Pt–Pt pairs at 5.42 Å", "energy_meV_per_magnetic_atom": 13.9}]}, "structure": {"cell": {"a": 5.152, "c": 9.054}, "sites": [["Li", "2b", 0, 0, 0], ["Pt", "2c", "1/3", "2/3", 0.25], ["Te", "2d", "2/3", "1/3", 0.25], ["O", "12i", 0.0049, 0.3579, 0.6346]], "relaxed_in": "r²SCAN", "starting_structure": "a calculated one from the Alexandria database"}, "ground_state": {"method": "r²SCAN", "program": "dft", "energy_above_hull_meV_per_atom": 71}, "notes_on_the_results": {"notes": ["By their coarse meshes of k-points, the list's energies can be several meV off.", "The polarisation is averaged over about 0.1 eV, and is negative since it favours the minority spin.", "This is the lowest state found from 14 collinear starts. The list's distances and energies, per Pt, are from rougher runs with fewer k-points, on one structure close to the final one. With the two compared states relaxed and with the full k-points, the best other state lies 9.9 meV per Pt higher.", "It is a half-metal, with its gap in the majority spin. The polarisation's average reaches an edge of that gap, so the polarisation isn't a half-metal's 100% in the other spin, and the crystal may only be near one.", "Spin–orbit coupling takes the ground state's density of states at the Fermi level from 0.40 to 0.54 per eV per atom."]}}